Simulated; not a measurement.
{"formula": "Mg", "space_group": "I4/mmm", "property": "relaxed structure and formation energy", "method": {"name": "r²SCAN", "program": "dft", "known_error": "On elements in our tests, it missed measured volumes by 1.5% on average. Its competing phases and elements may have used one too. Put on one zero, their energies agreed within 0.13 meV per atom in nine of ten, but about one magnetic run in fifty ended in another state."}, "notes": ["A learned potential took the relaxation's first steps, and DFT finished it. No distortion of lower symmetry was looked for, except any that an order of spins or orbitals brings, so the crystal may be unstable against one.", "The hull is built from a list of measured and predicted phases of these elements, in the same method. Most of those were relaxed by a learned potential and then loosely by DFT, which in a few left the potential's cell as it was.", "The states at the Fermi level are averaged over about 0.1 eV.", "The formation energy is relative to hcp Mg.", "A real form can lie above another if it is made at high pressure or temperature. DFT can also misrank two forms, as r²SCAN puts rutile above anatase, and hcp Co above bcc."], "caution": "Some of these results are doubtful; see the notes after them.", "values": {"formation_energy_eV_per_atom": 0.027, "energy_above_hull_meV_per_atom": 27, "cohesive_energy_eV_per_atom": 1.68, "band_gap_eV": 0.0, "states_at_fermi_level_per_eV_per_atom": 0.39, "unenhanced_sommerfeld_coefficient_mJ_per_K2_per_mol_of_atoms": 0.91, "density_g_per_cm3": 1.79, "volume_Å3_per_atom": 22.52, "magnetic_order": "none", "dimensions_of_bonding": 3, "is_polar": false, "nearest_neighbours_Å": {"Mg–Mg": 3.08}, "neighbours": {"Mg": "14 Mg (8 at 3.08, 2 at 3.45 and 4 at 3.61 Å)"}}, "measured": ["Measured on Mg (P63/mmc): Sommerfeld coefficient 1.34 mJ/(K²·mol of atoms) (low-temperature linear term, rough value).", "Measured on Mg (hex, P63/mmc): Sommerfeld coefficient 1.3 mJ/(K²·mol of atoms).", "Measured on Mg (phase not stated): band gap 0 eV (a metal, no gap).", "Measured on Mg (P63/mmc): band gap 0 eV (a metal, no gap).", "Measured on Mg (hcp, P63/mmc): cohesive energy 1.52 eV per atom.", "Measured on Mg (hcp, P63/mmc): cohesive energy 1.53 eV per atom (0 K).", "Measured on Mg (A3 (hcp), P63/mmc): cohesive energy 146.4 kJ/mol, or 1.517 eV per atom (enthalpy of sublimation at 298 K).", "Measured on Mg (hcp, P63/mmc): density 1.7 g/cm³ (298 K).", "Measured on Mg (P63/mmc): density 1730 kg/m³ (298 K).", "Measured on Mg (phase not stated): density 1.74 g/cm³ (hexagonal).", "Measured on Mg (P63/mmc): volume 23.79 Å³/atom (diffraction).", "Measured on Mg (P63/mmc): volume 23.24 Å³/atom (diffraction)."], "structure": {"cell": {"a": 3.614, "c": 3.448}, "sites": [["Mg", "2a", 0, 0, 0]], "relaxed_in": "r²SCAN", "before_relaxation": {"source": "a calculated one from the Materials Project", "space_group": "I4/mmm", "cell": {"a": 3.672, "c": 3.359}, "sites": [["Mg", "2a", 0, 0, 0]]}}, "notes_on_the_results": {"notes": ["In a separate calculation of its elastic constants at 0 K, a strain lowered the structure's energy, so it came out mechanically unstable. These values are for it undistorted.", "Another structure of this formula, a measured one (COD 9012001) in space group P6_3/mmc, lies 27 meV per atom below the crystal. That structure has a formation energy of −0.001 eV per atom and 22.6 Å³ per atom, and is listed with 2 atoms in its primitive cell. On its own mesh of k-points, that structure's gap is zero in r²SCAN.", "The relaxed crystal is itself among the listed phases, one from the Materials Project, and the Materials Project or the COD lists a sample in its space group.", "No moments survive from a start with parallel spins."]}, "run_times": {"relaxation_and_ground_state": ["r²SCAN single point (1 atom, 8×8×8 k-mesh, spin-polarised): 4 s on 4 vCPUs (AMD EPYC).", "r²SCAN relaxation, 3 runs (1 atom): from 5 s (16×16×16 k-mesh, 5 steps) to 9 s (21×21×21 k-mesh, 6 steps) on 4 vCPUs (AMD EPYC), summing to 19 s.", "r²SCAN single point with band energies (1 atom, 13×13×13 k-mesh, bands at 746 k-points): 5 s on 4 vCPUs (AMD EPYC).", "Together these used 1.9 vCPU-minutes."]}}